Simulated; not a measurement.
{"formula": "La2S3", "space_group": "Pnma", "property": "relaxed structure and ground state", "method": {"name": "PBEsol", "program": "dft", "in_general": "The crystal is relaxed with density functional theory in a plane-wave PAW code, using PBEsol, a GGA functional, with spin. DFT starts from a learned potential's guess (PET-MAD or PET-OMat) where that lies near the starting structure, and from the starting structure too where the guess goes far. A few collinear magnetic orders are tried wherever a moment survives, and the relaxation keeps the starting symmetry unless such an order lowers it. All this is at 0 K, for perfectly ordered crystals, without zero-point energy, spin–orbit coupling, a Hubbard U or long-range dispersion forces."}, "structure": {"cell": {"a": 7.489, "b": 4.118, "c": 15.638}, "sites": [["La", "4c", 0.1443, 0.25, 0.205], ["La", "4c", 0.264, 0.25, 0.956], ["S", "4c", 0.0088, 0.25, 0.3897], ["S", "4c", 0.1449, 0.25, 0.78], ["S", "4c", 0.371, 0.25, 0.5673]], "relaxed_in": "PBEsol", "starting_structure": "a measured one from the Crystallography Open Database", "before_relaxation": {"space_group": "Pnma", "cell": {"a": 7.66, "b": 4.22, "c": 15.95}, "sites": [["La", "4c", 0.146, 0.25, 0.204], ["La", "4c", 0.265, 0.25, 0.955], ["S", "4c", 0.009, 0.25, 0.391], ["S", "4c", 0.144, 0.25, 0.779], ["S", "4c", 0.371, 0.25, 0.566]]}}, "values": {"volume_Å3_per_atom": 24.11, "density_g_per_cm3": 5.15, "formation_energy_eV_per_atom": -2.239, "band_gap_eV": 0.82, "least_direct_gap_eV": 0.82, "magnetic_order": "none"}, "measured": ["Measured at an unlisted temperature: a = 7.660 Å, b = 4.220 Å and c = 15.950 Å (Materials Research Bulletin 4, 227, 1969; COD 1527122). The relaxed volume is 6.5% smaller. In the measured cell, the relaxed fractional coordinates put every atom within 0.03 Å of its measured place."], "notes_on_the_results": {"notes": ["Relaxed La₂S₃: space group Pnma, 20 atoms in the primitive cell, 24.11 Å³ per atom, 5.15 g/cm³", "Neighbours: La1 has 8 S at 2.85 to 3.10 Å. La2 has 7 S at 2.87 to 3.03 Å. S1 has 5 La at 2.87 to 3.10 Å. S2 has 5 La (2 at 2.85, 1 at 2.89 and 2 at 3.00 Å). S3 has 5 La (2 at 2.88, 1 at 2.97 and 2 at 2.98 Å). The shortest La–La distance is 3.99 Å.", "Formation energy: −2.239 eV per atom, from double hcp La (space group P6_3/mmc) and orthorhombic S₈ (space group Fddd).", "Magnetism: no moments survive from a start with parallel spins.", "Band gap (PBEsol): 0.82 eV, direct, at Γ."]}, "run_times": {"this_calculation": ["PBEsol single point, 3 runs (20 atoms): from 14 s (80 k-points) to 45 s (16 k-points, spin-polarised) on 4 vCPUs (AMD EPYC), summing to 78 s.", "PBEsol relaxation (20 atoms, 36 k-points, 6 steps): 30 s on 16 vCPUs (Intel Xeon).", "PBEsol single point with band energies (20 atoms, 60 k-points, bands at 86 k-points): 17 s on 16 vCPUs (AMD EPYC).", "PBEsol single point with band energies (20 atoms, 60 k-points, bands at 4 k-points): 11 s on 4 vCPUs (AMD EPYC).", "Together these used 18 vCPU-minutes."]}}